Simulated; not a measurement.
{"formula": "BiOCl", "space_group": "P4/nmm", "property": "point defect", "of": {"defect": "interstitial O"}, "method": {"name": "HSE06 supercell at one k-point, with the atoms held where r²SCAN+rVV10 left them after a search in PBEsol, and corrected for its size", "program": "VASP 6.6.1, with our DFT code for the band gap and the permittivities, and pydefect 0.10.1 for the correction"}, "notes": ["Charges from +2 to −2 were calculated, in a supercell of 48 atoms whose images lie 10.7 Å apart. There, at one mean-value k-point, away from Γ, VASP relaxed 18 defect structures with PBEsol, and then, with r²SCAN+rVV10, the best at each charge that the defect held. A relaxation stops, often at its first step in the second functional, once it is predicted to gain under 4 meV more in the first or 8 meV in the second, and that gain is counted. One that runs out of steps may have up to 50 meV left. The size correction (after Kumagai and Oba) uses a static permittivity of 12 to 59 by axis.", "Each charge's spin was chosen at a k-point that splits degenerate levels, and in PBEsol unless another came close there, so a higher one may be the true one. Only its likeliest places were calculated, so a lower one may have been missed. Only the nearest neighbours are listed, so longer bonds may be left out.", "In such a compound of Bi, HSE06's gap may be too wide as well as too narrow, and the levels' depths err with it.", "The remaining notes are on the crystal's structure and ground state.", "Without spin–orbit coupling, a wide gap in r²SCAN+rVV10 of an oxide of Bi is typically within about 10% of the measured edge of absorption.", "With spin–orbit coupling a gap in r²SCAN+rVV10 is usually too narrow, so it needn't be nearer the real one than the gap without."], "caution": "Some of these results are doubtful; see the notes after them.", "values": {"host_band_gap_eV": 3.58, "stable_charges": [1, 0, -2], "transition_levels": [{"charges": "+1/0", "above_valence_band_eV": 0.54, "below_conduction_band_eV": 3.04}, {"charges": "0/-2", "above_valence_band_eV": 2.66, "below_conduction_band_eV": 0.92}]}, "structure": {"origin_choice": 2, "cell": {"a": 3.887, "c": 7.377}, "sites": [["Bi", "2c", 0.25, 0.25, 0.17], ["O", "2a", 0.75, 0.25, 0], ["Cl", "2c", 0.25, 0.25, 0.6492]], "relaxed_in": "r²SCAN+rVV10", "starting_structure": "a measured one from the Crystallography Open Database"}, "ground_state": {"method": "r²SCAN+rVV10", "program": "our DFT code", "energy_above_hull_meV_per_atom": 0, "magnetic_order": "none"}, "notes_on_the_results": {"notes": ["VASP then ran HSE06 on five of the defect's structures and on the perfect cell, with the atoms held. Those are the states that were stable in r²SCAN or might become so, and the hybrid hasn't tested any other charge. The valence-band top is the perfect cell's highest level, moved by r²SCAN's step from its k-point to the true top, and the gap of 3.6 eV is HSE06's by our DFT code. These values leave out spin–orbit coupling, which narrows the ground state's gap by 0.33 eV.", "As the Fermi level rises through the gap, the defect's charge goes from +1 to 0, then −2. (+1/0) lies 0.54 eV above the valence-band top and 3.04 eV below the conduction-band bottom. (0/−2) lies 2.66 eV above the valence-band top and 0.92 eV below the conduction-band bottom. It takes more than one electron at once (negative U), and there the charge −1 lies 0.44 eV higher.", "Counting from the valence-band top, the study from r²SCAN+rVV10's energies, in the same gap, has (+2/+1) at 0.02 eV; (+1/0) at 0.69 eV; (0/−2) at 2.60 eV.", "At a charge of −2, it has 2 Bi at 2.07 Å, and 2 Cl atoms have moved 0.7 Å away from it. At a charge of 0, it has 1 Cl at 1.67 Å, and one Cl atom has moved 0.9 Å away from it. At a charge of +1, with one unpaired electron and 52% of the atoms' spin on one O and one Cl, it has 1 Cl at 1.62 Å, and one Cl atom has moved 0.8 Å away from it.", "At a charge of +1, HSE06 leaves a force of 1.5 eV/Å, net of any in the perfect cell, on an atom, so that state might gain up to some tenths of an eV by relaxing."], "on_the_method": {"known_error": "This sort of defect wasn't checked systematically, but donors' levels deeper than 0.1 eV were 0.3 eV from measured ones on average, and anion vacancies' 0.5 eV."}}, "run_times": {"this_property": ["Our DFT code, r²SCAN single point, 2 runs (6 atoms): 3 s (72 k-points) and 6 s (384 k-points) on 4 vCPUs (AMD EPYC).", "Our DFT code, r²SCAN single point with band energies, 4 runs (6 atoms, 72 k-points): from 4 s (bands at 10 k-points) to 7 s (bands at 51 k-points) on 4 vCPUs (AMD EPYC), summing to 22 s.", "Our DFT code, HSE06 single point with band energies (6 atoms, 75 k-points, bands at 4 k-points): 16 s on 16 vCPUs (AMD EPYC).", "Our DFT code, r²SCAN single point with band energies (6 atoms, 216 k-points, bands at 4 k-points): 6 s on 4 vCPUs (AMD EPYC).", "Our DFT code, r²SCAN DFPT Γ-point phonons, permittivity and Born charges with their ground state (6 atoms, 72 k-points, further k-points of its own for the field's response): 26 s on 4 vCPUs (AMD EPYC).", "Our DFT code, r²SCAN DFPT Γ-point phonons with their ground state (6 atoms, 300 k-points): 18 s on 16 vCPUs (AMD EPYC).", "pydefect, finite-size charge corrections, 21 runs: 2 to 3 s each on 4 vCPUs (AMD EPYC), summing to 48 s.", "Its runs, timed or not, include those on the perfect crystal, and the semilocal search for the defect's structures."]}}